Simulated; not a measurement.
{"formula": "CsOH·2H2O", "space_group": "Pca2_1", "property": "point defect", "of": {"defect": "Ba on Cs's site", "site": ["Cs", "4a", 0.154, 0.4028, 0.3882]}, "method": {"name": "HSE06 supercell at one k-point, with the atoms held where r²SCAN left them after a search in PBEsol, and corrected for its size", "program": "VASP 6.6.1, with our DFT code for the band gap and the permittivities, and pydefect 0.10.1 for the correction"}, "notes": ["Charges from +1 to −1 were calculated, in a supercell of 144 atoms whose images lie 11.3 Å apart. There, at one mean-value k-point, away from Γ, VASP relaxed twelve defect structures with PBEsol, and then, with r²SCAN, the best at each charge that the defect held. A relaxation stops, often at its first step in the second functional, once it is predicted to gain under 4 meV more in the first or 8 meV in the second, and that gain is counted. One that runs out of steps may have up to 50 meV left. The size correction (after Kumagai and Oba) uses a static permittivity of 6.6 to 10.0 by axis. Of two sites it is on the one that is lowest at a charge of +1, by 0.05 eV in PBEsol. Its other charges were started only there, and on another site its levels may differ.", "Only the nearest neighbours are listed, so longer bonds may be left out.", "The remaining notes are on the crystal's structure and ground state.", "The gap in r²SCAN is typically 20 to 30% too narrow, by our tests."], "caution": "Some of these results are doubtful; see the notes after them.", "values": {"host_band_gap_eV": 6.43, "stable_charges": [1, 0], "further_charges_may_be_stable": true, "transition_levels": [{"charges": "+1/0", "above_valence_band_eV": null, "below_conduction_band_eV": null}]}, "structure": {"cell": {"a": 13.205, "b": 6.745, "c": 9.038}, "sites": [["Cs", "4a", 0.0797, 0.0623, 0], ["Cs", "4a", 0.154, 0.4028, 0.3882], ["O", "4a", 0.0093, 0.3114, 0.6728], ["O", "4a", 0.0597, 0.6843, 0.7395], ["O", "4a", 0.1255, 0.5251, 0.0047], ["O", "4a", 0.1448, 0.8955, 0.3614], ["O", "4a", 0.197, 0.1921, 0.6934], ["O", "4a", 0.2287, 0.8069, 0.6252], ["H", "4a", 0.0341, 0.7507, 0.2454], ["H", "4a", 0.0439, 0.5447, 0.7108], ["H", "4a", 0.0719, 0.5864, 0.0708], ["H", "4a", 0.108, 0.5795, 0.9071], ["H", "4a", 0.1267, 0.7213, 0.692], ["H", "4a", 0.1232, 0.2265, 0.686], ["H", "4a", 0.1777, 0.8663, 0.4588], ["H", "4a", 0.1962, 0.8669, 0.2844], ["H", "4a", 0.2051, 0.0529, 0.6644], ["H", "4a", 0.2246, 0.707, 0.0889]], "relaxed_in": "r²SCAN", "starting_structure": "a measured one from the Crystallography Open Database"}, "ground_state": {"method": "r²SCAN", "program": "our DFT code", "energy_above_hull_meV_per_atom": 0, "magnetic_order": "none"}, "notes_on_the_results": {"notes": ["VASP then ran HSE06 on two of the defect's structures and on the perfect cell, with the atoms held. Those are the states that were stable in r²SCAN or might become so, and the hybrid hasn't tested any other charge. The valence-band top is the perfect cell's highest level, moved by r²SCAN's step from its k-point to the true top, and the gap of 6.4 eV is HSE06's by our DFT code.", "As the Fermi level rises through the gap, the defect's charge goes from +1 to 0. (+1/0) isn't settled: at a charge of 0, the study in r²SCAN, with self-interaction taken out, traps its electron, and the hybrid binds it less than that study does, and by under 0.6 eV if at all, on a structure from that study. It isn't known whether the defect can turn negative.", "Counting from the valence-band top, the study from r²SCAN's energies, in the same gap, has (+1/0) at 5.20 eV. That study's energy at a charge of 0 isn't plain r²SCAN's, whose self-interaction tends to spread a carrier. The trapped electron's energy is taken from its orbital, as calculated in the same structure without that carrier.", "At a charge of +1, it has 8 O at 2.70 to 3.57 Å and 15 H at 2.77 to 3.66 Å, where Cs had 15 H at 2.97 to 3.62 Å and 10 O at 3.00 to 3.60 Å (of which 2 O are now 3.69 to 3.82 Å away and 1 H is now 3.74 Å away), and lies 0.3 Å off the site, and one O atom has moved 0.7 Å towards the defect's site.", "With self-interaction taken out, the study in r²SCAN traps an electron 1.23 eV from the conduction-band bottom, at a charge of 0. Methods can differ by half an eV or more on such a carrier, even on one structure.", "These further numbers aren't settled. A state at a charge of 0 isn't counted, since a carrier is bound less than in r²SCAN with its self-interaction taken out. If it is counted, then by HSE06's own states, at +1 and 0, (+1/0) lies 0.27 eV inside the conduction band.", "No starting structure put a second electron into the first one's distortion, so a state with two may lie lower than any here, which would deepen its level or add one.", "HSE06 often makes so wide a gap too narrow, by a few tenths of an eV or, in the widest, by over 2 eV, so levels may lie further from one edge or both than is given, and one just inside the true gap may be missed."], "on_the_method": {"known_error": "Twenty donors' levels were 0.13 eV from measured ones on average, but the eight deeper than 0.1 eV were 0.3 off and the worst 1.2."}}, "run_times": {"this_property": ["Our DFT code, r²SCAN single point (72 atoms, 12 k-points): 23 s on 16 vCPUs (Intel Xeon).", "Our DFT code, HSE06 single point (72 atoms, 8 k-points): 76 s on 32 vCPUs (AMD EPYC).", "Our DFT code, r²SCAN single point with band energies (72 atoms, 32 k-points, bands at 4 k-points): 21 s on 16 vCPUs (Intel Xeon).", "Our DFT code, r²SCAN DFPT Γ-point phonons, permittivity and Born charges with their ground state (72 atoms, 12 k-points, further k-points of its own for the field's response): 4.8 min on 16 vCPUs (Intel Xeon).", "pydefect, finite-size charge corrections, 18 runs: 2 to 10 s each on 4 vCPUs (AMD EPYC), summing to 55 s.", "Its runs, timed or not, include those on the perfect crystal, and the semilocal search for the defect's structures."]}}